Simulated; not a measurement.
{"formula": "La2SnS5", "space_group": "Pbam", "property": "point defect", "of": {"defect": "Mg on La's site"}, "method": {"name": "r²SCAN supercell at one k-point, searched from several starting structures in PBEsol, corrected for its size, and set against HSE06's band edges", "program": "VASP 6.6.1, with our DFT code for the band edges and the permittivity, and pydefect 0.10.1 for the correction", "known_error": "Twenty-four acceptors' levels were 0.26 eV from measured ones on average, and mostly too deep; formation energies were 0.5 eV off for Schottky and Frenkel pairs, nearly all in halides, and a like calculation of neutral oxygen vacancies was 0.8 eV off."}, "notes": ["Only the nearest neighbours are listed, so longer bonds may be left out."], "caution": "Some of these results are doubtful; see the notes after them.", "values": {"host_band_gap_eV": 0.59, "stable_charges": [0, -1], "transition_levels": [{"charges": "0/-1", "above_valence_band_eV": 0.01, "below_conduction_band_eV": 0.58, "kind": "shallow acceptor"}], "formation_energy_with_fermi_level_at_valence_band_top_eV": {"+1": 1.88, "0": 1.47, "-1": 1.48}, "formation_energy_with_fermi_level_in_mid_gap_eV": 1.19, "growth_for_these_energies": {"favours_the_defect": "most", "chemical_potentials_from_elements_at_0_K_eV": {"Mg": -3.25, "La": -6.24}, "in_equilibrium_with": ["solid SnS₂ from the Materials Project", "solid LaS₂ from the Materials Project", "solid MgS from the Materials Project"]}}, "structure": {"cell": {"a": 7.978, "b": 11.352, "c": 4.024}, "sites": [["La", "4g", 0.0742, 0.3312, 0], ["Sn", "2b", 0, 0, 0.5], ["S", "2d", 0, 0.5, 0.5], ["S", "4g", 0.1867, 0.0697, 0], ["S", "4h", 0.1431, 0.7987, 0.5]], "relaxed_in": "r²SCAN", "starting_structure": "a calculated one from the Materials Project"}, "ground_state": {"method": "r²SCAN", "program": "our DFT code", "energy_above_hull_meV_per_atom": 0, "magnetic_order": "none"}, "notes_on_the_results": {"notes": ["Charges from +1 to −1 were calculated, in a supercell of 64 atoms whose images lie 11.3 Å apart. There, at one mean-value k-point, away from Γ, VASP relaxed eleven defect structures with PBEsol, and then, with r²SCAN, the best at each charge that the defect held. A relaxation stops, often at its first step in the second functional, once it is predicted to gain under 4 meV more in the first or 8 meV in the second, and that gain is counted. One that runs out of steps may have up to 50 meV left. The size correction (after Kumagai and Oba) uses a static permittivity of 22 to 27 by axis, from our DFT code's perturbation theory with r²SCAN. That functional gives this crystal a direct gap of only 0.31 eV, so the permittivity is a rough one, from a coarse k-mesh that avoids the points of high symmetry.", "Aligned by the mean electrostatic potential, HSE06's valence-band top lies 0.30 eV below r²SCAN's, and its conduction-band bottom 0.08 eV above r²SCAN's, whose gap is 0.21 eV with the supercell's settings. These values leave out spin–orbit coupling, which hardly changes the ground state's gap. Unless it is said below, a deep level stays put while those edges move, so its depth changes by that edge's shift.", "The level (0/−1) is shallow: no deeper state of its hole was found by a search that began in PBEsol, and a hydrogen-like model with a calculated band mass of 0.64 free-electron masses binds it by roughly 0.015 eV. No positive state was found to be stable in the gap (though the crossing (+1/−1) lies only 0.20 eV inside the valence band).", "At a charge of −1, it has 5 S at 2.47 to 2.66 Å, where La had 9 S at 2.84 to 3.31 Å (of which 4 S are now 3.84 to 4.02 Å away), and lies 1.0 Å off the site.", "At a charge of +1 it or the atoms near it can rearrange, but the best such structure that was found misses being stable by 0.42 eV where it comes nearest: it has 5 S at 2.42 to 2.80 Å, where La had 9 S at 2.84 to 3.31 Å (of which 4 S are now 3.44 to 3.90 Å away), and lies 0.8 Å off the site, and one S atom has moved 1.7 Å towards the defect's site, and two S have formed a bond of 2.08 Å.", "The remaining notes are on the crystal's structure and ground state.", "In r²SCAN, a gap as narrow as this crystal's is often half the real one, or less."]}, "run_times": {"this_property": ["Our DFT code, r²SCAN single point (16 atoms, 24 k-points): 13 s on 4 vCPUs (AMD EPYC).", "Our DFT code, HSE06 single point with band energies, 2 runs (16 atoms, 48 k-points): 2.0 min (bands at 1 k-point) and 2.6 min (bands at 4 k-points) on 32 vCPUs (AMD EPYC).", "Our DFT code, r²SCAN single point with band energies (16 atoms, 72 k-points, bands at 4 k-points): 24 s on 4 vCPUs (AMD EPYC).", "Our DFT code, r²SCAN DFPT permittivity and Born charges with their ground state (16 atoms, 30 k-points): 2.5 min on 16 vCPUs (AMD EPYC).", "Our DFT code, r²SCAN DFPT Γ-point phonons with their ground state (16 atoms, 30 k-points): 21 min on 16 vCPUs (AMD EPYC).", "pydefect, finite-size charge corrections, 9 runs: 2 to 3 s each on 4 vCPUs (AMD EPYC), summing to 22 s.", "Its runs, timed or not, include those on the perfect crystal, and any on an element, but not those behind its hull of competing phases."]}}